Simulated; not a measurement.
{"formula": "TiPd5Ag2", "space_group": "I4/mmm", "property": "optical response and colour of a metal", "method": {"name": "r²SCAN", "program": "dft", "known_error": "In our tests on 21 metals, its reflectance near 633 nm missed the measured one by 4 percentage points in the median, but by 19 to 28 in copper, TiN and AuAl₂, and in an earlier test by 38 in VN."}, "notes": ["The spectrum is that of independent particles, without local fields or spin–orbit coupling. The free electrons' damping isn't calculated, but taken as 0.1 eV. The transitions between bands are smeared by 0.1 eV, and their lifetimes, which would smooth peaks and dips, are left out.", "A reflectance is a flat surface's at normal incidence, and the colour is that of its mirror reflection in daylight. They and ε are means over polarisations. The film is free-standing and has that mean ε, and the sunlight is AM1.5G. The sphere is far smaller than the wavelength, and a value for a range is a mean over photon energy. The dip is the lowest clear local minimum from 390 to 750 nm, and its place is only rough.", "r²SCAN puts the filled d bands of Ag too high, so any transitions from them begin too low, in a true metal by some tenths of an eV.", "The lowest plasmon is taken as the first energy at which ε₁ rises through zero with an ε₂ under 2, or under 5 if that zero is sharp. The strongest peak of energy loss can lie far higher. Over 8 eV ε₁ often grazes zero, so the plasmon can be many eV wide, and another zero could have counted. Its energy hasn't been tested against measurement."], "values": {"unscreened_plasma_energy_of_free_electrons_eV": 3.15, "least_unscreened_plasma_energy_over_polarisations_eV": 2.99, "polarisation_of_plasmon_and_onset": "along c", "lowest_plasmon_eV": 8.07, "interband_onset_eV": null, "reflectance_percent": {"450 nm": 65, "550 nm": 69, "633 nm": 68, "650 nm": 66}, "permittivity_at_633_nm": {"ε1": -4.4, "ε2": 46}, "dip_in_reflectance": {"wavelength_nm": 740, "reflectance_percent": 61}, "interband_ε2": {"0.5 eV": 51, "0.75 eV": 51, "1 eV": 59, "1.25 eV": 45, "1.5 eV": 37, "2 eV": 45, "3 eV": 15, "5 eV": 5.3}, "plasmonic_quality_−ε1/ε2_at_633_nm": 0.1, "colour_CIELAB": {"L*": 86, "a*": 0, "b*": 3, "C*": 3}, "sunlight_absorbed_by_an_opaque_piece_percent": 35, "daylight_through_a_10_nm_film_percent": 13, "width_of_hyperbolic_range_eV": 0.0, "absorption_of_a_small_sphere_in_water_um2_per_um3": {"400 to 700 nm": 11, "700 to 1350 nm": 3.2}, "mean_interband_ε2_from_800_to_2500_nm": 49}, "structure": {"cell": {"a": 4.008, "c": 15.36}, "sites": [["Ti", "2a", 0, 0, 0], ["Pd", "2b", 0, 0, 0.5], ["Pd", "8g", 0, 0.5, 0.1184], ["Ag", "4e", 0, 0, 0.2511]], "relaxed_in": "r²SCAN", "starting_structure": "a guess, made by putting other elements into a known structure and scaling its cell"}, "ground_state": {"method": "r²SCAN", "program": "dft", "energy_above_hull_meV_per_atom": 7, "magnetic_order": "none"}, "notes_on_the_results": {"notes": ["The free electrons' plasma energy is 3.15 eV (3.0 across c and 3.4 along c). The plasmon is given for light polarised along c, where the crystal conducts best. That polarisation's ε₁ first rises through zero at 0.51 eV, but with an ε₂ of 55 that is too damped to count as a plasmon. The lowest zero that is sharp, or has little loss, is the plasmon at 8.07 eV.", "Up to 8 eV, the mean ε₂ of the transitions between bands has local peaks of 60 at 1.0 eV and 46 at 1.9 eV. For light polarised along c, the ε₂ of the transitions between bands is already over 1 at 0.3 eV, the lowest energy that is looked at, so no onset is given. A clear window, in which it stays under 1 just above the plasmon, is looked for only where the plasmon lies under 5 eV.", "The absorption of a small sphere of it in water has no strong, clear peak between 0.5 and 5 eV, but rises to 100 μm² per μm³ by 5 eV. The sphere's plasmon needs ε₁ near −3.5 and a small ε₂.", "From 1.28 eV to 1.94 eV, ε₁ is negative for one polarisation and positive for another, and that is the widest of several such stretches. But to count as hyperbolic it has to be larger in size than ε₂ in both, and no such range is 0.05 eV wide. Within that stretch it comes nearest at 1.52 eV, where ε is 7.6 + 35i across c and −8.8 + 41i along c."]}, "run_times": {"this_property": ["r²SCAN single point with independent-particle optics (8 atoms, 512 k-points, 139 bands, k·p interpolation between the k-points): 75 s on 4 vCPUs (AMD EPYC)."]}}